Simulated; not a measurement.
{"formula": "Ba2PdP2", "space_group": "C2/m", "property": "relaxed structure and formation energy", "method": {"name": "r²SCAN+rVV10", "program": "dft"}, "notes": ["A learned potential took the relaxation's first steps, and DFT finished it. No distortion of lower symmetry was looked for, except any that an order of spins or orbitals brings, so the crystal may be unstable against one.", "The hull is built from a list of measured and predicted phases of these elements, in the same method. Most of those were relaxed by a learned potential and then loosely by DFT, which in a few left the potential's cell as it was.", "In our tests the cohesive energies of 22 transition metals missed by 0.4 eV per atom on average, and a compound carries its elements' errors in proportion.", "The states at the Fermi level are averaged over about 0.1 eV.", "A label such as Ba1 counts that element's sites, in the structure's order.", "The formation energy is relative to bcc Ba, fcc Pd (ferromagnetic in r²SCAN+rVV10, unlike the real metal; the moments lower that metal by about 10 meV per Pd atom) and black P (measured enthalpies usually start from red P or else from white P, which lies higher).", "Our list of phases has no other structure of this formula, so none was compared."], "structure": {"cell": {"a": 11.837, "b": 4.18, "c": 11.245, "beta": 107.97}, "sites": [["Ba", "4i", 0.0871, 0, 0.4036], ["Ba", "4i", 0.2974, 0, 0.8585], ["Pd", "4i", 0.4317, 0, 0.1746], ["P", "4i", 0.0331, 0, 0.9165], ["P", "4i", 0.3511, 0, 0.3497]], "relaxed_in": "r²SCAN+rVV10", "before_relaxation": {"source": "a calculated one from the Alexandria database", "space_group": "C2/m", "cell": {"a": 11.98, "b": 4.232, "c": 11.358, "beta": 108.25}, "sites": [["Ba", "4i", 0.0877, 0, 0.4036], ["Ba", "4i", 0.2954, 0, 0.8571], ["Pd", "4i", 0.4327, 0, 0.1735], ["P", "4i", 0.0316, 0, 0.9163], ["P", "4i", 0.353, 0, 0.3491]]}}, "values": {"formation_energy_eV_per_atom": -1.108, "energy_above_hull_meV_per_atom": 58, "cohesive_energy_eV_per_atom": 4.31, "band_gap_eV": 0.0, "states_at_fermi_level_per_eV_per_atom": 0.5, "unenhanced_sommerfeld_coefficient_mJ_per_K2_per_mol_of_atoms": 1.18, "density_g_per_cm3": 5.56, "volume_Å3_per_atom": 26.46, "magnetic_order": "none", "dimensions_of_bonding": 3, "is_polar": false, "nearest_neighbours_Å": {"P–P": 2.25, "Pd–P": 2.42, "Ba–P": 3.23}, "neighbours": {"Ba1": "6 P at 3.36 to 3.44 Å, 2 Pd at 3.39 Å and 1 Ba at 3.42 Å [distorted BaP₆ trigonal prism]", "Ba2": "7 P at 3.23 to 3.41 Å and 4 Pd (1 at 3.34, 2 at 3.35 and 1 at 3.42 Å)", "Pd": "3 P (2 at 2.42 and 1 at 2.44 Å) [PdP₃ trigonal plane]", "P1": "1 P at 2.25 Å, 2 Pd at 2.42 Å and 6 Ba at 3.38 to 3.44 Å", "P2": "1 Pd at 2.44 Å and 7 Ba at 3.23 to 3.39 Å"}, "lowest_mixture_of_other_formulas": [{"formula": "BaPdP", "space_group": "P2_13", "share_of_atoms": 0.6, "formation_energy_eV_per_atom": -1.114, "structure_is_by_analogy": true}, {"formula": "Ba5P4", "space_group": "Cmce", "share_of_atoms": 0.225, "formation_energy_eV_per_atom": -1.291, "structure_is_from": "the Materials Project"}, {"formula": "Ba3P4", "space_group": "Fdd2", "share_of_atoms": 0.175, "formation_energy_eV_per_atom": -1.186, "structure_is_from": "the Materials Project"}], "energy_above_that_mixture_meV_per_atom": 58}, "notes_on_the_results": {"notes": ["Through its 6 P, Ba1 shares faces with 2 Ba, edges with 9 Ba and 2 Pd, and corners with 10 Ba (Ba–P–Ba 137 to 159°) and 3 Pd. Through its 7 P, Ba2 shares faces with 4 Ba, edges with 7 Ba and 4 Pd, and corners with 10 Ba and 4 Pd. Through its 3 P, Pd shares edges with 6 Ba, and corners with 7 Ba and 2 Pd (Pd–P–Pd 119°).", "No lower state came from starting with parallel or opposed spins."], "on_the_method": {"known_error": "On compounds with a large volume per atom in our tests, it missed measured formation enthalpies by 0.06 eV per atom and volumes by 1.7% on average. Its competing phases and elements may have used any of our builds. Put on one zero, their energies agreed within 0.13 meV per atom in nine of ten, but about one magnetic run in fifty ended in another state."}}, "run_times": {"relaxation_and_ground_state": ["The learned potential PET-MAD, first guess at the structure, which DFT may not use (10 atoms): 16 s on 4 vCPUs (Intel Xeon).", "r²SCAN+rVV10 single point, 4 runs (10 atoms): from 17 s (144 k-points, light settings) to 19 s (36 k-points, spin-polarised) on 4 vCPUs (Intel Xeon), summing to 71 s.", "r²SCAN+rVV10 single point, 8 runs: from 7 s (10 atoms, 400 k-points) to 55 s (20 atoms, 72 k-points, spin-polarised, light settings) on 16 vCPUs, summing to 2.3 min.", "r²SCAN+rVV10 relaxation (10 atoms, 180 k-points, 6 steps): 9 s on 16 vCPUs (AMD EPYC).", "r²SCAN+rVV10 single point with band energies (10 atoms, 180 k-points, bands at 253 k-points): 13 s on 16 vCPUs (Intel Xeon).", "Together these used 49 vCPU-minutes."]}}